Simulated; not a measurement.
{"formula": "CaGa2S4", "space_group": "Fddd", "property": "lattice thermal conductivity", "of": {"temperature_K": 600}, "method": {"name": "the phonons' Boltzmann equation with three-phonon, four-phonon and isotope scattering, and wave-like tunnelling between branches, on forces from r²SCAN", "program": "The DFT code, phono3py 4.13 and FourPhonon 1.3, with our own scripts for the force constants", "known_error": "In our test of r²SCAN near 300 K on 7 crystals with such strongly damped phonons, it was typically a factor of 1.4 from the measured value, and mostly too low."}, "notes": ["The crystal is taken as perfectly ordered, and any mixing of its elements on one kind of site, as in a solid solution, would usually lower the conductivity, and greatly if their masses differ widely.", "The conductivity is a mean over directions, for the perfect lattice as it is at 0 K, whether or not that survives to this temperature.", "The force constants were fitted to the forces in 36 randomly displaced supercells, with Born charges found by perturbation theory with r²SCAN.", "The strongest bonds set the cubic forces' share, which says little of a loosely held atom.", "The carriers' medians are weighted by the heat that each mode carries, and that of the free path needn't be the product of the other two. These medians follow whichever modes still carry the heat, so more scattering can raise them.", "Branches are counted from the lowest at each wavevector.", "The phonons' mesh has 180 wavevectors, and a listed mode's share of the heat is that of all its equivalent wavevectors together. The modes nearest Γ also stand for the longer waves that the mesh misses, so their shares, and those of the lowest frequencies, depend on the mesh.", "Tunnelling between branches is in the conductivity, and is left out of the shares of the heat and of the medians.", "An element's sites are numbered in the order in which the structure lists them.", "Wavevectors q are in the reciprocal axes of the conventional cell.", "The remaining notes are on the crystal's structure and ground state.", "The gap in r²SCAN is typically 20 to 30% too narrow, by our tests."], "caution": "Some of these results are doubtful; see the notes after them.", "values": {"conductivity_W_per_m_K": 1.2, "conductivity_by_axis_W_per_m_K": {"a": 1.6, "b": 1.2, "c": 0.84}, "isotopically_pure_conductivity_W_per_m_K": 1.2, "conductivity_in_100_nm_grains_W_per_m_K": 1.0, "conductivity_by_axis_within_one_100_nm_grain_W_per_m_K": {"a": 1.3, "b": 1.1, "c": 0.69}, "frequency_below_which_heat_is_carried_in_100_nm_grains_cm-1": {"50%": 46, "90%": 101}, "percent_of_heat_by_the_lowest_three_branches_in_100_nm_grains": 62, "lattice_thermal_diffusivity_mm2_per_s": 0.68, "isochoric_heat_capacity_MJ_per_m3_K": 1.82, "heat_carriers": {"median_free_path_nm": 18, "median_speed_km_per_s": 2.8, "median_lifetime_ps": 5.5, "percent_of_heat_capacity_that_carries_half_the_heat": 0.37}, "frequency_below_which_heat_is_carried_cm-1": {"50%": 40, "90%": 91}, "percent_of_heat_by_frequency_cm-1": {"0 to 40": 50, "40 to 60": 25, "60 to 80": 12, "80 to 100": 5, "100 to 120": 1, "120 to 140": 1, "140 to 160": 1, "over 160": 4}, "percent_of_heat_by_branch": {"1": 16, "2": 28, "3": 25, "4": 7, "5": 3, "6": 3, "7 to 168": 18}, "modes_that_carry_the_most_heat": [{"branch": 3, "at": "q = (1/5, 0, 0)", "equivalent_wavevectors": 2, "frequency_cm-1": 33, "speed_km_per_s": 5.9, "lifetime_ps": 26, "percent_of_heat": 7.1}, {"branch": 2, "at": "q = (1/5, 1/3, 0)", "equivalent_wavevectors": 4, "frequency_cm-1": 27, "speed_km_per_s": 3.4, "lifetime_ps": 20, "percent_of_heat": 3.2}, {"branch": 2, "at": "q = (1/5, 0, 1/3)", "equivalent_wavevectors": 4, "frequency_cm-1": 24, "speed_km_per_s": 3.0, "lifetime_ps": 26, "percent_of_heat": 3.2}, {"branch": 3, "at": "q = (1/5, 0, 1/3)", "equivalent_wavevectors": 4, "frequency_cm-1": 39, "speed_km_per_s": 5.1, "lifetime_ps": 8.1, "percent_of_heat": 2.9}, {"branch": 3, "at": "q = (0, 1/3, 0)", "equivalent_wavevectors": 2, "frequency_cm-1": 29, "speed_km_per_s": 5.2, "lifetime_ps": 13, "percent_of_heat": 2.8}, {"branch": 2, "at": "q = (1/5, 1/3, 1/3)", "equivalent_wavevectors": 8, "frequency_cm-1": 30, "speed_km_per_s": 3.2, "lifetime_ps": 11, "percent_of_heat": 2.6}, {"branch": 3, "at": "q = (0, 0, 1/3)", "equivalent_wavevectors": 2, "frequency_cm-1": 25, "speed_km_per_s": 4.5, "lifetime_ps": 16, "percent_of_heat": 2.5}, {"branch": 3, "at": "q = (1/5, 1/3, 0)", "equivalent_wavevectors": 4, "frequency_cm-1": 42, "speed_km_per_s": 5.1, "lifetime_ps": 6.6, "percent_of_heat": 2.3}], "heat_capacity_weighted_anharmonic_linewidth_percent_of_frequency": 4.7, "cubic_forces_at_classical_thermal_displacements_percent_of_harmonic": 24, "four_phonon_percent_of_heat_carrying_phonons_scattering": 10, "tunnelling_percent_of_conductivity": 32}, "structure": {"origin_choice": 2, "cell": {"a": 12.15, "b": 20.129, "c": 20.23}, "sites": [["Ca", "8a", 0.125, 0.125, 0.125], ["Ca", "8b", 0.125, 0.125, 0.625], ["Ca", "16g", 0.125, 0.125, 0.3728], ["Ga", "32h", 0.0861, 0.3043, 0.2498], ["Ga", "32h", 0.1243, 0.2617, 0.7507], ["S", "32h", 0.0008, 0.3439, 0.4986], ["S", "32h", 0.0015, 0.2502, 0.6653], ["S", "32h", 0.0014, 0.0002, 0.9147], ["S", "32h", 0.0158, 0.0814, 0.7512]], "relaxed_in": "r²SCAN", "starting_structure": "a calculated one from the Materials Project"}, "ground_state": {"method": "r²SCAN", "program": "dft", "energy_above_hull_meV_per_atom": 0, "magnetic_order": "none"}, "notes_on_the_results": {"notes": ["The conductivity would be 8% higher without four-phonon scattering, and 3% higher in the relaxation-time approximation.", "Our own correction for the longest sound waves, which phono3py's mesh samples poorly, gives 11% of the conductivity.", "The grains' walls are taken to scatter every phonon. The conductivity in grains includes 0.39 W/(m K) of tunnelling, which was calculated again with the walls' scattering added to the modes' widths. The values by axis within one grain include tunnelling.", "Tunnelling isn't calculated again for the mean values without four-phonon scattering and with one isotope of each element, but is held at 0.39 W/(m K).", "By the fitted force constants, the lowest optical mode at Γ is 55 cm⁻¹, moving the atoms mostly along b, with 58% of its kinetic energy on Ga (36% on Ga1 and 23% on Ga2) and 41% on S (12% on S1 and 11% on S4); and the lowest mode of the waves that double the cell, at the zone-boundary point q = (0, 0, 1), is 35 cm⁻¹, moving the atoms mostly along b, with 49% of its kinetic energy on Ga (27% on Ga1 and 23% on Ga2) and 41% on S (11% on S1 and 11% on S4). Under 40 cm⁻¹ the fit can be off by tens of cm⁻¹, and can hide a weak instability. A mode can be low because its atoms are heavy, so these shares needn't show which atom is held most loosely.", "At 600 K its phonons are strongly damped. Heat then also shifts their frequencies, which is left out, and can change the value by a third or more.", "A separate calculation of its harmonic spectrum, by frozen waves, found no imaginary mode at its own wavevectors."]}, "run_times": {"this_property": ["Drawing of randomly displaced supercells: 6 s on 4 vCPUs (AMD EPYC).", "r²SCAN single point, 40 runs: from 17 s (224 atoms, 1 k-point) to 2.1 min (280 atoms, 4 k-points) on 16 vCPUs, summing to 36 min.", "r²SCAN DFPT permittivity and Born charges with their ground state (56 atoms, 2×2×2 k-mesh, further k-points of its own for the field's response): 92 s on 16 vCPUs (AMD EPYC).", "phono3py and FourPhonon, phonon Boltzmann transport with three-phonon scattering and randomly sampled four-phonon processes, after a fit of force constants to given forces (56 atoms, 180 three-phonon q-points): 46 min on 16 vCPUs (AMD EPYC).", "Together these used 22 vCPU-hours."]}}